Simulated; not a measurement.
{"formula": "MnIn2Cl4", "space_group": "Pbam", "property": "Bader charges", "method": {"name": "r²SCAN+U+rVV10 (U = 1.7 eV on Mn), with Bader's analysis of the density", "program": "our DFT code", "known_error": "In our tests on over 100 crystals, our DFT code's and VASP's mean charges of an element differed by 0.01 e in the median, and by about 0.3 e at most, in perchlorates, where our DFT code's match a calculation with all the electrons."}, "notes": ["A Bader charge is not an oxidation state: in a salt it's usually smaller, and in an alloy it also counts how the atoms share the space.", "Our own script averages the atoms' charges, and gives any maximum of the density on a bond between two like atoms of a non-metal or metalloid to those atoms.", "The remaining notes are on the crystal's structure and ground state.", "In our tests on five chlorides and bromides, the gap in r²SCAN with a U was up to 1.5 eV too narrow.", "r²SCAN+U+rVV10 can choose the wrong magnetic order, or give one to a crystal that really has none."], "values": {"mean_charges_e": {"Mn": 1.45, "In": 0.77, "Cl": -0.75}, "mean_basin_volumes_Å3": {"Mn": 11.3, "In": 30.5, "Cl": 27.9}}, "structure": {"cell": {"a": 8.559, "b": 11.319, "c": 3.797}, "sites": [["Mn", "2a", 0, 0, 0], ["In", "4h", 0.0699, 0.332, 0.5], ["Cl", "4g", 0.1451, 0.8083, 0], ["Cl", "4h", 0.1713, 0.0808, 0.5]], "relaxed_in": "r²SCAN+U+rVV10 (U = 1.7 eV on Mn)", "starting_structure": "a calculated one from the Alexandria database"}, "ground_state": {"method": "r²SCAN+U+rVV10", "program": "our DFT code", "energy_above_hull_meV_per_atom": 8, "magnetic_order": "antiferromagnetic"}, "run_times": {"this_property": ["Our DFT code, r²SCAN+U+rVV10 single point with Bader charges (14 atoms, 120 k-points, spin-polarised): 47 s on 16 vCPUs (Intel Xeon)."]}}